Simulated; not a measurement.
{"formula": "LaYAsTe", "space_group": "R3m", "property": "electric field gradients and quadrupole couplings", "method": {"name": "r²SCAN+rVV10", "program": "dft", "known_error": "In our tests on 74 crystals, 83 quadrupole couplings of various elements lay typically 10% from the measured ones, and within 25% four times in five, though small ones can be far off."}, "notes": ["The gradients are for atoms at rest. Vzz is the tensor's principal value of largest size. A coupling is the size of eQVzz/h, for the isotope's tabulated quadrupole moment Q (Stone, IAEA, INDC(NDS)-0833, 2021).", "Spin–orbit coupling is left out, which can move the gradients at and beside Te. In our tests it moved some heavy elements' by next to nothing, and Bi's in Bi₂Se₃ by over half."], "caution": "Some of these results are doubtful; see the notes after them.", "structure": {"cell": {"a": 4.297, "c": 21.761}, "sites": [["La", "3a", 0, 0, 0], ["Y", "3a", 0, 0, 0.4808], ["As", "3a", 0, 0, 0.7457], ["Te", "3a", 0, 0, 0.2354]], "relaxed_in": "r²SCAN+rVV10", "starting_structure": "a calculated one from the Alexandria database"}, "values": {"sites": {"La": {"Vzz_1e21_V_per_m2": -0.05, "asymmetry": 0.0, "isotope": "139La", "quadrupole_coupling_size_MHz": 0.244, "highest_NQR_line_MHz": 0.052}, "Y": {"Vzz_1e21_V_per_m2": 0.38, "asymmetry": 0.0}, "As": {"Vzz_1e21_V_per_m2": 0.75, "asymmetry": 0.0, "Vzz_axis": "along c", "isotope": "75As", "quadrupole_coupling_size_MHz": 5.61, "highest_NQR_line_MHz": 2.8}, "Te": {"Vzz_1e21_V_per_m2": 1.33, "asymmetry": 0.0}}}, "ground_state": {"method": "r²SCAN+rVV10", "program": "dft", "energy_above_hull_meV_per_atom": 13, "magnetic_order": "none"}, "notes_on_the_results": {"notes": ["By Löwdin's projections, As's p orbital along the axis of Vzz holds 1.34 electrons, and the two across it 1.33 each on average. These counts move charge from anions to cations, so they compare only between sites with like neighbours, and to about 0.03 electron. In our tests an imbalance of under 0.2 electron followed the gradient poorly.", "At La, Y and Te, a coarser mesh of k-points may change the gradient by up to a quarter, or by 0.04 × 10²¹ V/m² where it is small."]}, "run_times": {"this_property": ["r²SCAN+rVV10 single point with electric field gradients, 2 runs (4 atoms): 17 s (4,000 k-points) and 26 s (8,788 k-points) on 16 vCPUs (AMD EPYC).", "r²SCAN+rVV10 single point (4 atoms, 2,048 k-points): 43 s on 4 vCPUs (AMD EPYC).", "Together these used 14 vCPU-minutes."]}}